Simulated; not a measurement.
{"material": "amorphous Si₆₂B₂₇Ba₁₁ oxynitride with 19% N", "nominal_atomic_percent": {"B": 10.37, "Ba": 4.23, "N": 11.7, "O": 49.88, "Si": 23.82}, "how_its_cells_were_made": "The learned potential PET-MAD-S 1.6 cooled 6 melts of about 99 atoms (starting temperature 4000 to 4400 K) at 110 to 120 K/ps, with its pressure corrected to DFT's, to 45% of their starting temperature, and then to 300 K in a few ps. VASP, in r²SCAN+rVV10 without spin, then relaxed each glass's atoms and volume at 0 K. Springs kept the hot anions from pairing. So fast a quench leaves more disorder than a real glass has, and the composition may really crystallise or unmix.", "caution": "Some of these results are doubtful; see the notes after them.", "cell": "Number 4 of 6. One cell's values scatter about the glass's.", "atoms_in_the_cell": {"B": 10, "Ba": 4, "N": 12, "O": 49, "Si": 24}, "structure": {"method": "A learned potential's quench, last relaxed in r²SCAN+rVV10 by our DFT code.", "cubic_cell_side_angstrom": 11.367, "positions_angstrom": {"B": [[5.28, 4.19, 7.07], [8.39, 7.4, 9.48], [10.73, 7.64, 8.68], [4.29, 3.61, 9.38], [0.81, 4.36, 0.95], [9.39, 9.31, 6.47], [6.51, 2.45, 3.06], [5.84, 10.28, 2.5], [10.73, 1.03, 5.76], [7.44, 1.49, 9.3]], "Ba": [[4.81, 1.08, 0.02], [8.71, 4.36, 11.15], [7.02, 0.42, 5.73], [5.14, 8.22, 10.88]], "N": [[11.17, 3.41, 0.86], [0.78, 9.87, 3.53], [10.34, 6.78, 7.51], [7.5, 8.29, 10.05], [7.79, 1.67, 10.59], [0.63, 8.23, 8.18], [4.68, 4.6, 8.34], [9.83, 7.87, 9.75], [4.15, 2.27, 9.12], [10.55, 8.96, 5.8], [0.47, 9.87, 1.05], [7.45, 2.61, 3.99]], "O": [[2.83, 5.87, 6.84], [1.47, 4.82, 11.15], [10.22, 0.06, 4.96], [6.98, 5.88, 1.06], [9.78, 1.08, 0.99], [0.7, 1.16, 5.99], [4.71, 10.49, 9.48], [8.67, 4.66, 2.59], [7.14, 1.32, 8.11], [9.81, 1.88, 6.35], [1.09, 2.05, 8.48], [9.16, 10.6, 10.49], [9.56, 4.13, 5.01], [6.17, 7.62, 5.58], [8.14, 6.17, 8.84], [9.31, 4.23, 7.59], [3.61, 7.97, 5.55], [6.06, 10.46, 3.72], [0.65, 1.13, 2.37], [5.27, 9.64, 6.93], [9.4, 9.61, 3.44], [10.74, 7.67, 2.4], [4.69, 7.36, 7.9], [2.83, 2.6, 6.65], [5.62, 10.11, 1.26], [8.12, 6.08, 6.11], [2.78, 9.87, 7.74], [5.35, 2.89, 6.7], [2.08, 9.45, 10.23], [4.35, 0.5, 7.07], [10.34, 1.39, 9.79], [4.06, 4.1, 10.7], [10.03, 2.44, 3.18], [0.34, 3.67, 6.55], [5.66, 5.17, 6.22], [8.36, 9.74, 6.97], [3.13, 6.29, 9.69], [6.59, 5.63, 3.85], [2.59, 10.98, 1.35], [1.24, 4.99, 2.15], [1.07, 7.16, 5.47], [1.36, 0.58, 10.72], [5.63, 2.22, 2.21], [3.44, 5.96, 1.1], [0.46, 10.85, 8.61], [2.88, 5.99, 3.96], [1.93, 7.67, 2.18], [8.89, 8.84, 0.95], [8.22, 7.29, 3.0]], "Si": [[0.09, 7.71, 6.61], [0.65, 8.63, 2.24], [8.87, 3.45, 3.69], [6.67, 6.1, 5.39], [9.23, 0.81, 10.86], [10.79, 2.1, 1.79], [1.14, 11.0, 2.27], [2.38, 6.11, 2.39], [8.95, 5.83, 7.46], [7.53, 5.88, 2.54], [1.5, 9.59, 8.67], [0.45, 0.9, 9.4], [1.66, 10.49, 0.02], [10.1, 3.5, 6.37], [3.78, 6.03, 8.18], [9.25, 8.36, 2.42], [2.63, 6.69, 5.43], [3.0, 5.28, 11.02], [1.28, 2.39, 6.92], [4.94, 8.15, 6.47], [8.88, 9.03, 10.71], [4.3, 10.5, 7.96], [10.68, 9.98, 4.39], [4.16, 2.04, 7.48]]}}, "density": {"method": "The volume that VASP's r²SCAN+rVV10 gave after the learned potential's quench.", "known_error": "It was 4% from the measured density (root mean square) in 45 oxide glasses and dense films.", "g_per_cm3": 2.58}, "thermal_conductivity": {"method": "Calculated by the harmonic theory of Allen and Feldman, in r²SCAN+rVV10 without spin, by our plane-wave PAW DFT code. That relaxed the cell's atoms again at its volume, to 0.003 eV/Å, and found its force constants by perturbation theory, at 500 eV and Γ. They were interpolated to 4×4×4 wavevectors, with the long-ranged forces of the Born charges. A mode's diffusivity sums its couplings to the others by the heat flux, and we gave that sum's delta function a Gaussian's standard deviation of 1.6 meV, which is four spacings of the lower half of the modes. The modes have Bose–Einstein statistics, and the structure is frozen at every temperature. Anharmonicity, the long free paths of sound waves, any electrons' heat and a film's interfaces are left out.", "known_error": "It usually reads low, and it failed its check on films. For about 55 bulk oxide glasses at room temperature, it gave a median 0.8 of the measured value, and 0.65 to 1.1 for eight in ten. About a quarter of those were measured as diffusivities, which we multiplied by our own heat capacities. For 19 oxide and nitride films the median was 0.8 too, but that range was 0.5 to 1.6, and it predicted the changes between one laboratory's films no better than assuming none. In–Zn and In–Ga–Zn oxides read 0.45 to 0.75, and no oxide of Hf or Zr could be checked. Other temperatures are nearly unchecked, and the cold values can be much lower still, as Si₃N₄'s was at 100 K.", "cautions": ["Some of these results are doubtful; see the notes after them."], "at_300_k_w_per_m_k": 0.63, "along_x_y_and_z_at_300_k_w_per_m_k": [0.416, 0.733, 0.74], "by_temperature_w_per_m_k": {"100 K": 0.328, "150 K": 0.44, "200 K": 0.521, "250 K": 0.583, "300 K": 0.63, "400 K": 0.696, "500 K": 0.74, "600 K": 0.768}, "notes_on_the_results": {"cautions": ["In this cell, some interpolated modes away from Γ are imaginary, and are left out."]}}, "dielectric_response": {"method": "Perturbation theory in r²SCAN+rVV10 by our DFT code, on a shifted 2×2×2 mesh, with the ions' part from the harmonic modes at Γ. One soft mode can dominate that part in a cell.", "known_error": "These weren't themselves checked against measurements. In 356 oxide cells both constants were a median 2% above those of a method in VASP, whose static constant erred by about 25% against measured oxides. That one was 1.6 to 1.8 times too high for five of nine films with much La or Zr, and only 0.4 to 0.6 of the four highest measured constants, those of Nb₂O₅, SrTa₂O₆, LaLuO₃ and a bismuth borate.", "electronic_dielectric_constant": 2.45, "static_dielectric_constant": 5.42, "mean_born_charges_e": {"B": 1.7, "Ba": 2.63, "N": -1.88, "O": -1.64, "Si": 3.13}}, "notes_on_the_results": {"caution": ["In this cell, as last relaxed in r²SCAN+rVV10 by our DFT code, boron has only two neighbours within 2 Å at 4 of 10 sites. The learned potential's fast quench often leaves such atoms, which a real glass needn't have. In r²SCAN+rVV10, cells with them typically have a harmonic mode at 1,800 to 2,100 cm⁻¹, which cells without them lack."]}, "run_times": ["r²SCAN+rVV10 relaxation, perturbation theory with a field and Allen–Feldman sums in our DFT code (99 atoms): 474 s on 16 vCPUs (AMD EPYC)."]}